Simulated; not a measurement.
{"formula": "Sr2CeTi2O7", "space_group": "I4/mmm", "property": "Bader charges", "method": {"name": "r²SCAN+U (U = 1 eV on Ce and 1.4 eV on Ti), with Bader's analysis of the density", "program": "our DFT code", "known_error": "In our tests on over 100 crystals, our DFT code's and VASP's mean charges of an element differed by 0.01 e in the median, and by about 0.3 e at most, in perchlorates, where our DFT code's match a calculation with all the electrons."}, "notes": ["Sites are numbered by element in the order of the structure's list, and are given only where an element's atoms differ by 0.05 e or more.", "A Bader charge is not an oxidation state: in a salt it's usually smaller, and in an alloy it also counts how the atoms share the space.", "Our own script averages the atoms' charges, and gives any maximum of the density on a bond between two like atoms of a non-metal or metalloid to those atoms.", "Electrons between the atoms, as in an electride, count as an atom's unless the density has a maximum there.", "The remaining notes are on the crystal's structure and ground state.", "r²SCAN+U can choose the wrong magnetic order, or give one to a crystal that really has none."], "caution": "The crystal's structure or ground state is in some doubt; see the notes after the results.", "structure": {"cell": {"a": 3.937, "c": 20.211}, "sites": [["Sr", "4e", 0, 0, 0.1835], ["Ce", "2a", 0, 0, 0], ["Ti", "4e", 0, 0, 0.4016], ["O", "2b", 0, 0, 0.5], ["O", "4e", 0, 0, 0.3053], ["O", "8g", 0, 0.5, 0.0916]], "relaxed_in": "r²SCAN+U (U = 1 eV on Ce and 1.4 eV on Ti)", "starting_structure": "a calculated one, made by putting other elements into a structure from the Materials Project or the Crystallography Open Database and relaxing it with the learned potential PET-OMat"}, "values": {"mean_charges_e": {"Sr": 1.59, "Ce": 2.13, "Ti": 2.22, "O": -1.39}, "charges_of_unlike_sites_e": {"O1": -1.36, "O2": -1.44, "O3": -1.38}, "mean_basin_volumes_Å3": {"Sr": 16.6, "Ce": 17.2, "Ti": 6.9, "O": 13.2}}, "ground_state": {"method": "r²SCAN+U", "program": "our DFT code", "energy_above_hull_meV_per_atom": 27, "magnetic_order": "antiferromagnetic"}, "notes_on_the_results": {"notes": ["The remaining notes are on the crystal's structure and ground state.", "In its magnetic order, a distortion strains the crystal by up to 0.4%, which is averaged out in the structure that is given.", "The ground state's Fermi level lies about 0.9 eV above a gap of about 0.8 eV, with 2 electrons between them for every 24 atoms.", "The crystal comes out as a metal with its U, which suits insulators: a U favours moments, and an order of charges or orbitals that would open a gap can be missed."]}, "run_times": {"this_property": ["Our DFT code, r²SCAN+U single point with Bader charges (24 atoms, 400 k-points, spin-polarised): 2.5 min on 16 vCPUs (Intel Xeon)."]}}